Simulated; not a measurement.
{"formula": "CaCuZn", "space_group": "C2/m", "property": "Bader charges", "method": {"name": "r²SCAN, with Bader's analysis of the density", "program": "our DFT code", "known_error": "In our tests on over 100 crystals, our DFT code's and VASP's mean charges of an element differed by 0.01 e in the median, and by about 0.3 e at most, in perchlorates, where our DFT code's match a calculation with all the electrons."}, "notes": ["A Bader charge is not an oxidation state: in a salt it's usually smaller, and in an alloy it also counts how the atoms share the space.", "Our own script averages the atoms' charges, and gives any maximum of the density on a bond between two like atoms of a non-metal or metalloid to those atoms.", "Electrons between the atoms, as in an electride, count as an atom's unless the density has a maximum there."], "caution": "The crystal's structure or ground state is in some doubt; see the notes after the results.", "values": {"mean_charges_e": {"Ca": 1.34, "Cu": -0.8, "Zn": -0.55}, "mean_basin_volumes_Å3": {"Ca": 14.4, "Cu": 21.8, "Zn": 22.1}}, "structure": {"cell": {"a": 10.165, "b": 4.393, "c": 7.175, "beta": 133.36}, "sites": [["Ca", "4i", 0.056, 0, 0.3059], ["Cu", "4i", 0.3425, 0, 0.2787], ["Zn", "4i", 0.3276, 0, 0.9013]], "relaxed_in": "r²SCAN", "starting_structure": "a calculated one from the Alexandria database"}, "ground_state": {"method": "r²SCAN", "program": "our DFT code", "energy_above_hull_meV_per_atom": 18, "magnetic_order": "none"}, "notes_on_the_results": {"notes": ["The remaining notes are on the crystal's structure and ground state.", "Learned potentials relaxed some other structures of this formula and put them higher, and DFT didn't calculate them, so one may still be lower."]}, "run_times": {"this_property": ["Our DFT code, r²SCAN single point with Bader charges (6 atoms, 768 k-points): 30 s on 4 vCPUs (AMD EPYC)."]}}